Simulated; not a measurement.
{"formula": "FeTi3V2(PO4)6", "space_group": "R3", "property": "band gap and magnetic moments under pressure", "method": {"name": "r²SCAN+U (U = 2.5 eV on Fe, 1.4 eV on Ti and 1 eV on V), from cells of slightly less and more volume with the shape and atoms relaxed, at 0 K", "program": "dft", "known_error": "In our tests of r²SCAN on nine mostly stiff crystals without moments, the gap's dE/d ln V was on average 1.0 eV from the measured one and its dE/dP 7 meV per GPa, though a soft crystal's error per GPa can be many times that, and those tests say nothing of a magnet's slopes."}, "notes": ["The remaining notes are on the crystal's structure and ground state.", "In our tests on oxides, the gap in r²SCAN with a U missed measured ones by 0.5 eV on average, and was about as often too wide as too narrow.", "r²SCAN+U can choose the wrong magnetic order, or give one to a crystal that really has none."], "caution": "Some of these results are doubtful; see the notes after them.", "values": {"gap_slope_with_pressure_meV_per_GPa": null, "gap_slope_with_log_volume_eV": null, "least_direct_gap_slope_with_log_volume_eV": null, "log_moment_slope_with_log_volume": 0.06, "hydrostatic_bulk_modulus_GPa": 132}, "structure": {"cell": {"a": 8.609, "c": 20.574}, "sites": [["Fe", "3a", 0, 0, -0.0002], ["Ti", "3a", 0, 0, 0.2108], ["Ti", "3a", 0, 0, 0.5025], ["Ti", "3a", 0, 0, 0.715], ["V", "3a", 0, 0, 0.3583], ["V", "3a", 0, 0, 0.8587], ["P", "9b", 0.0372, 0.3701, 0.7716], ["P", "9b", 0.0432, 0.6718, 0.2738], ["O", "9b", -0.0017, 0.8082, 0.6687], ["O", "9b", 0.0043, 0.1904, 0.1651], ["O", "9b", 0.0204, 0.1831, 0.7818], ["O", "9b", 0.0195, 0.838, 0.2807], ["O", "9b", 0.1234, 0.4574, 0.7092], ["O", "9b", 0.1644, 0.6973, 0.2154], ["O", "9b", 0.1627, 0.6941, 0.5954], ["O", "9b", 0.1624, 0.4906, 0.1037]], "relaxed_in": "r²SCAN+U (U = 2.5 eV on Fe, 1.4 eV on Ti and 1 eV on V)", "starting_structure": "a calculated one from the Materials Project"}, "ground_state": {"method": "r²SCAN+U", "program": "dft", "energy_above_hull_meV_per_atom": 24, "band_gap_eV": 0.53, "magnetic_order": "ferromagnetic", "kind_of_order_is_decided_in_this_method": false}, "notes_on_the_results": {"notes": ["With 2% less and more volume (steps of 0.02 in ln V), and the shape and atoms relaxed, in the same magnetic order, the pressure changes by +2.71 and −2.56 GPa, which is a bulk modulus of 132 GPa. Each 1% of volume changes a by 0.26% and c by 0.47%.", "The r²SCAN+U gap changes by +14 meV when squeezed and by +1 meV when stretched. Those make no single slope. The squeezed side alone gives a dE/d ln V of −0.68 eV and the stretched side 0.03, and neither counts as a result.", "The least direct gap changes by +69 meV when squeezed and by −39 meV when stretched. Those make no single slope. The squeezed side alone gives a dE/d ln V of −3.44 eV and the stretched side −1.93, and neither counts as a result.", "The integral of the spin density's size, which is 0.28 μB per atom, changes by −0.13% when squeezed and by +0.12% when stretched, so d ln m/d ln V is 0.06. The net moment doesn't change.", "The remaining notes are on the crystal's structure and ground state.", "The magnetic order is undecided, since the lowest states are too close to rank with confidence."]}, "run_times": {"this_property": ["r²SCAN+U relaxation in a fixed cell, 5 runs (36 atoms, 98 k-points, spin-polarised): from 99 s (4 steps) to 2.5 min (6 steps) on 16 vCPUs (AMD EPYC), summing to 10 min.", "r²SCAN+U single point with band energies, 3 runs (36 atoms, 98 k-points, bands at 32 k-points, spin-polarised): 56 to 62 s each on 16 vCPUs (AMD EPYC), summing to 3.0 min.", "Together these used 3.5 vCPU-hours."]}}